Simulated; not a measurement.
{"formula": "BaSr2Al2Sn2", "space_group": "Immm", "property": "relaxed structure and formation energy", "method": {"name": "r²SCAN", "program": "dft", "known_error": "On alloys and other crystals with few anions or none in our tests, it missed measured formation enthalpies by 0.05 eV per atom and volumes by 1.5% on average. Its competing phases and elements may have used one too. Put on one zero, their energies agreed within 0.13 meV per atom in nine of ten, but about one magnetic run in fifty ended in another state."}, "notes": ["A learned potential took the relaxation's first steps, and DFT finished it. No distortion of lower symmetry was looked for, except any that an order of spins or orbitals brings, so the crystal may be unstable against one.", "The values with spin–orbit coupling rest on a further run, with no atom moved. All the others leave it out.", "The hull is built from a list of measured and predicted phases of these elements, in the same method. Most of those were relaxed by a learned potential and then loosely by DFT, which in a few left the potential's cell as it was.", "The states at the Fermi level are averaged over about 0.1 eV.", "Our list of phases has no other structure of this formula, so none was compared.", "r²SCAN puts grey tin, the reference for Sn, about 0.1 eV per atom too far below white tin, the metal (against the real difference in Mehl et al., arXiv:2010.07168). So a metal's formation energy can be about 0.1 eV too high for each Sn atom, as our fit to measured intermetallics also finds, with a wide scatter. That changes its energy above the hull only where elemental Sn is a competing phase."], "structure": {"cell": {"a": 4.537, "b": 5.131, "c": 19.993}, "sites": [["Ba", "2a", 0, 0, 0], ["Sr", "4j", 0.5, 0, 0.1829], ["Al", "4i", 0, 0, 0.4357], ["Sn", "4j", 0.5, 0, 0.3578]], "relaxed_in": "r²SCAN", "before_relaxation": {"source": "a calculated one from the Open Quantum Materials Database", "space_group": "Immm", "cell": {"a": 4.542, "b": 5.081, "c": 20.075}, "sites": [["Ba", "2a", 0, 0, 0], ["Sr", "4j", 0.5, 0, 0.1831], ["Al", "4i", 0, 0, 0.4357], ["Sn", "4j", 0.5, 0, 0.3575]]}}, "values": {"formation_energy_eV_per_atom": -0.633, "energy_above_hull_meV_per_atom": 0, "cohesive_energy_eV_per_atom": 3.39, "band_gap_eV": 0.0, "states_at_fermi_level_per_eV_per_atom": 0.3, "unenhanced_sommerfeld_coefficient_mJ_per_K2_per_mol_of_atoms": 0.7, "density_g_per_cm3": 4.31, "volume_Å3_per_atom": 33.24, "magnetic_order": "none", "formation_energy_with_spin_orbit_eV_per_atom": -0.634, "band_gap_with_spin_orbit_eV": 0.0, "states_at_fermi_level_with_spin_orbit_per_eV_per_atom": 0.3, "dimensions_of_bonding": 3, "is_polar": false, "nearest_neighbours_Å": {"Al–Al": 2.57, "Al–Sn": 2.75, "Sr–Al": 3.49, "Ba–Al": 3.66}, "neighbours": {"Ba": "8 Al at 3.66 Å, 4 Sn at 3.83 Å and 4 Sr at 4.30 Å", "Sr": "2 Al at 3.49 Å, 5 Sn (1 at 3.50 and 4 at 3.52 Å), 2 Ba at 4.30 Å and 4 Sr at 4.35 Å", "Al": "1 Al at 2.57 Å, 2 Sn at 2.75 Å, 2 Sr at 3.49 Å and 4 Ba at 3.66 Å", "Sn": "2 Al at 2.75 Å (111° apart), 5 Sr (1 at 3.50 and 4 at 3.52 Å) and 2 Ba at 3.83 Å"}, "lowest_mixture_of_other_formulas": [{"formula": "Sr3Al2Sn2", "space_group": "Immm", "share_of_atoms": 0.667, "formation_energy_eV_per_atom": -0.617, "structure_is_from": "the Materials Project"}, {"formula": "Ba3Al2Sn2", "space_group": "Immm", "share_of_atoms": 0.333, "formation_energy_eV_per_atom": -0.641, "structure_is_from": "the Materials Project"}], "energy_above_that_mixture_meV_per_atom": -8}, "notes_on_the_results": {"notes": ["The formation energy is relative to bcc Ba, fcc Sr (ferromagnetic in r²SCAN, unlike the real metal; the moments lower it by about 8 meV per atom), fcc Al and grey Sn.", "The relaxed crystal is itself among the listed phases, one from OQMD.", "No moments survive from a start with parallel spins.", "Its electrons could fill whole bands, but these overlap the next by at least 1.35 eV."]}, "run_times": {"relaxation_and_ground_state": ["The learned potential PET-MAD, first guess at the structure, which DFT may not use (7 atoms): 11 s on 4 vCPUs (Intel Xeon).", "r²SCAN single point, 4 runs (7 atoms): from 11 s (200 k-points, light settings) to 26 s (384 k-points) on 4 vCPUs (AMD EPYC), summing to 67 s.", "r²SCAN relaxation (7 atoms, 160 k-points, 5 steps): 15 s on 16 vCPUs (AMD EPYC).", "r²SCAN single point with band energies (7 atoms, 240 k-points, bands at 220 k-points): 14 s on 16 vCPUs (AMD EPYC).", "r²SCAN single point with density of states (7 atoms, 144 k-points, 1,152-point k-mesh for the density of states): 11 s on 16 vCPUs (AMD EPYC).", "r²SCAN+SOC single point with density of states (7 atoms, 144 k-points, 1,152-point k-mesh for the density of states): 33 s on 16 vCPUs (AMD EPYC).", "Together these used 25 vCPU-minutes."]}}